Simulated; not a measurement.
{"formula": "Tb4GaSbS9", "space_group": "Aea2", "property": "band gap", "method": {"name": "HSE06, without phonons or spin–orbit coupling, but for the values that name the coupling", "program": "our DFT code", "known_error": "In our tests on six semiconductors with 4f electrons in the core, HSE06's gap was narrower than the measured one, mostly an edge of absorption, by 0.35 eV on average and by up to 0.6."}, "notes": ["HSE06's band edges were sought on its k-mesh, at points where the ground state's bands lie at or near their edges, and where its own levels pointed to a narrower gap. So a place that symmetry doesn't fix is usually taken from those bands, and is only rough.", "Real 4f levels can lie within the gap, and absorb light below it.", "Coordinates of k are in the reciprocal axes of the conventional cell.", "The remaining notes are on the crystal's structure and ground state.", "Tb is calculated as trivalent, with its 4f electrons held in the core, so their moment and levels are left out. Its PAW file is pslibrary's, regenerated with an added f projector that was set by agreement with VASP.", "The ground state's values with spin–orbit coupling are our DFT code's without it, plus the changes that VASP finds in r²SCAN, since our DFT code can't add it with our PAW files that hold 4f electrons in the core."], "values": {"band_gap_eV": 3.13, "gap_type": "indirect", "valence_top_at": "near k = (0.35, 0.03, 0)", "conduction_bottom_at": "Γ", "least_direct_gap_eV": 3.16, "least_direct_gap_at": "near k = (0.28, 0, 0.01)", "band_gap_with_spin_orbit_eV": 3.07, "least_direct_gap_with_spin_orbit_eV": 3.09}, "measured": ["Measured: band gap 2.44 eV (orthorhombic)."], "structure": {"cell": {"a": 13.535, "b": 13.895, "c": 14.151}, "sites": [["Tb", "8b", 0.0997, 0.1719, 0], ["Tb", "8b", 0.104, 0.1096, 0.4526], ["Tb", "8b", 0.1857, 0.1661, 0.7187], ["Tb", "8b", 0.1878, 0.3904, 0.4916], ["Ga", "8b", 0.0906, 0.3949, 0.2272], ["Sb", "8b", 0.114, 0.4207, 0.7635], ["S", "4a", 0, 0, 0.0078], ["S", "4a", 0, 0, 0.6349], ["S", "8b", 0.0125, 0.1927, 0.8199], ["S", "8b", 0.0694, 0.2538, 0.5751], ["S", "8b", 0.0816, 0.0941, 0.2561], ["S", "8b", 0.0997, 0.4093, 0.9361], ["S", "8b", 0.1886, 0.3011, 0.1324], ["S", "8b", 0.1972, 0.4867, 0.3154], ["S", "8b", 0.2444, 0.2324, 0.3868], ["S", "8b", 0.2466, 0.0579, 0.0711]], "relaxed_in": "r²SCAN", "starting_structure": "a measured one from the Crystallography Open Database"}, "ground_state": {"method": "r²SCAN", "program": "our DFT code", "energy_above_hull_meV_per_atom": 0, "band_gap_eV": 2.6, "band_gap_with_spin_orbit_eV": 2.54, "magnetic_order_without_4f_moments": "none"}, "notes_on_the_results": {"notes": ["At their nearest, the two edges' k-points lie 0.16 Å⁻¹ apart.", "The gap with spin–orbit coupling is HSE06's, less the 0.06 eV that the coupling takes from the gap in VASP's r²SCAN on this structure. That is only an estimate. The least direct gap with it is estimated in the same way. The coupling can't be added in our DFT code, since our PAW files with 4f electrons in the core are only scalar-relativistic."]}, "run_times": {"this_property": ["Our DFT code, HSE06 single point with band energies (60 atoms, 4 k-points, bands at 6 k-points): 16 min on 32 vCPUs (AMD EPYC)."]}}